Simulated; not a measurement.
{"formula": "ScTaO4", "space_group": "Pnc2", "property": "point defect", "of": {"defect": "Sc vacancy"}, "method": {"name": "r²SCAN supercell at one k-point, searched from several starting structures in PBEsol, corrected for its size, and set against HSE06's band edges", "program": "VASP 6.6.1, with our DFT code for the band edges and the permittivity, and pydefect 0.10.1 for the correction"}, "notes": ["Charges from +3 to −3 were calculated, in a supercell of 96 atoms whose images lie 11.1 Å apart. There, at one mean-value k-point, away from Γ, VASP relaxed 58 defect structures with PBEsol, and then, with r²SCAN, the best at each charge that the defect held. A relaxation stops, often at its first step in the second functional, once it is predicted to gain under 4 meV more in the first or 8 meV in the second, and that gain is counted. One that runs out of steps may have up to 50 meV left. The size correction (after Kumagai and Oba) uses a static permittivity of 21 to 27 by axis.", "At a charge of −1 or above, the vacancy's holes can bond the anions around it in many ways. So further starting structures brought those anions together, or moved one towards the empty site. The most promising new structures, if any, were also relaxed in r²SCAN, and count where it finds them clearly lower. A still lower one isn't ruled out.", "Only the nearest neighbours are listed, so longer bonds may be left out. In such a compound of Ta, HSE06's gap may be too wide as well as too narrow, and the levels' depths err with it. The edges' error also passes into the formation energies of charged states, and of those with a shallow or localised carrier.", "The remaining notes are on the crystal's structure and ground state.", "In a wide-gap oxide of Ti, V, Nb, Ta, Mo or W, the gap in r²SCAN is typically 0 to 15% below the measured edge of absorption, by our tests."], "caution": "Some of these results are doubtful; see the notes after them.", "values": {"host_band_gap_eV": 5.24, "stable_charges": [2, 0, -3], "further_charges_may_be_stable": true, "transition_levels": [{"charges": "+2/0", "above_valence_band_eV": 1.11, "below_conduction_band_eV": 4.13}, {"charges": "0/-3", "above_valence_band_eV": 1.64, "below_conduction_band_eV": 3.6}], "formation_energy_with_fermi_level_at_valence_band_top_eV": {"+2": 3.31, "+1": 4.46, "0": 5.53, "-1": 7.25, "-3": 10.46}, "formation_energy_with_fermi_level_in_mid_gap_eV": 2.6, "growth_for_these_energies": {"favours_the_defect": "most", "chemical_potentials_from_elements_at_0_K_eV": {"Sc": -8.32}, "in_equilibrium_with": ["O₂ gas at 1000 K and 1 bar", "solid Ta₂O₅ (structure by analogy)"]}, "opposite_growth": {"chemical_potentials_from_elements_at_0_K_eV": {"Sc": -2.96}, "in_equilibrium_with": ["elemental Ta", "solid Sc₂O₃ from the Materials Project"], "adds_to_formation_energy_eV": 5.36}, "unpaired_electrons": {"+2": 1, "0": 1, "-3": 0}, "capture_of_a_carrier": {"charge_before": 0, "captures": "electron", "zero_phonon_line_eV": 3.52, "relaxation_energy_eV": 1.35, "mean_phonon_energy_meV": 85, "huang_rhys_factor": 15.9, "classical_barrier_to_nonradiative_capture_eV": 0.87, "emission_peak_if_radiative_eV": 2.16, "emission_width_at_300_K_eV": 0.83}}, "structure": {"cell": {"a": 5.141, "b": 4.781, "c": 5.686}, "sites": [["Sc", "2a", 0, 0, 0], ["Ta", "2b", 0.5, 0, 0.354], ["O", "4c", 0.1862, 0.212, 0.2857], ["O", "4c", 0.342, 0.738, 0.5638]], "relaxed_in": "r²SCAN", "starting_structure": "a calculated one from the Alexandria database"}, "ground_state": {"method": "r²SCAN", "program": "our DFT code", "energy_above_hull_meV_per_atom": 17, "magnetic_order": "none"}, "notes_on_the_results": {"notes": ["Aligned by the mean electrostatic potential, HSE06's valence-band top lies 0.71 eV below r²SCAN's, and its conduction-band bottom 0.39 eV above r²SCAN's, whose gap is 4.14 eV with the supercell's settings. These values leave out spin–orbit coupling, which narrows the ground state's gap by 0.02 eV. Unless it is said below, a deep level stays put while those edges move, so its depth changes by that edge's shift.", "The level (+2/0) takes more than one electron at once, but there the charge +1 lies 0.03 eV higher, so near that a negative U isn't shown. The level (0/−3) takes more than one electron at once (negative U), and there the charge −1 lies 0.08 eV higher and −2 lies 0.14 eV higher with its hole self-trapped (and its self-interaction taken out).", "At a charge of −3, its 6 nearest O (at first 2.07 to 2.14 Å away) move about 0.15 Å outwards. At a charge of 0, with one unpaired electron and 88% of the atoms' spin on two O, its 6 nearest O (at first 2.07 to 2.14 Å away) move by up to 0.2 Å outwards and 0.2 Å inwards, and two O have formed a bond of 1.34 Å. At a charge of +2, with one unpaired electron and 90% of the atoms' spin on three O, one O atom nearby moves 1.9 Å, into the empty site, and then has 2 O at 1.35 to 1.40 Å.", "At a charge of 0 the defect can capture an electron from the conduction-band bottom, which frees 3.52 eV. The atoms then move, by 3.6 amu^½ Å in mass-weighted distance, and give 1.35 eV to phonons, so the emission peaks at 2.16 eV. Of that relaxation, 0.31 eV is the correction for the cell's size, mostly for the ions' polarisation beyond it. The motion and its forces are only those within the cell. By the forces that set off that motion, the phonons' mean energy is 85 meV, and so the Huang–Rhys factor is 16. That makes the band 0.80 eV wide at half its height in the cold, and 0.83 eV at 300 K. The two states' parabolas cross 0.87 eV up, which is the classical barrier to capture without light. Any error in HSE06's gap passes into these energies. This capture is at the level (0/−1), 1.72 eV above the valence-band top and 3.52 eV below the conduction-band bottom. That isn't among the levels above, since the state at a charge of −1 misses being stable by 0.08 eV where it comes nearest. In that state, its 6 nearest O (at first 2.07 to 2.14 Å away) move by up to 0.2 Å outwards and 0.1 Å inwards, and two O have formed a bond of 1.48 Å. Stiff modes rule the phonons' mean energy, so the Huang–Rhys factor is a lower bound. The electron is taken from its band's edge, though by this method it first traps itself in this crystal, by 0.30 eV, which would lower the zero-phonon line by as much. In our tests in GaN, this method's emission peaks were 0.15 to 0.9 eV too low.", "These further numbers aren't settled. A state at a charge of +3 isn't counted, since this method can't put a further, loosely held hole on the same footing as the trapped first one. If it is counted, then by r²SCAN's own states, at +3, +2, +1, 0, −1 and −3, without the trapped one, (+3/+2) lies 0.31 eV above the valence-band top.", "With the Fermi level at the valence-band top, the formation energy is 8.96 eV at a charge of −2. By these runs that charge is never stable.", "O₂ is taken as no richer than at 1000 K and 1 bar, and all else is at 0 K. With the Fermi level less than 1.75 eV below the conduction-band bottom its energy is below zero, so it would form until it had pushed the Fermi level back.", "The remaining notes are on the crystal's structure and ground state.", "The crystal lies 17 meV per atom above another structure of this formula, one from the Materials Project in space group P2/c."], "on_the_method": {"known_error": "This sort of defect wasn't checked systematically, but donors' levels deeper than 0.1 eV were 0.4 eV from measured ones on average, and anion vacancies' 0.6 eV; formation energies were 0.5 eV off for Schottky and Frenkel pairs, nearly all in halides, and a like calculation of neutral oxygen vacancies was 0.8 eV off."}}, "run_times": {"this_property": ["Our DFT code, r²SCAN single point (12 atoms, 72 k-points): 10 s on 4 vCPUs (AMD EPYC).", "Our DFT code, HSE06 single point with band energies (12 atoms, 36 k-points, bands at 1 k-point): 24 s on 16 vCPUs (AMD EPYC).", "Our DFT code, r²SCAN single point with band energies (12 atoms, 128 k-points, bands at 4 k-points): 13 s on 4 vCPUs (AMD EPYC).", "Our DFT code, r²SCAN DFPT Γ-point phonons, permittivity and Born charges with their ground state (12 atoms, 72 k-points, further k-points of its own for the field's response): 25 s on 16 vCPUs (AMD EPYC).", "pydefect, finite-size charge corrections, 75 runs: 2 to 4 s each on 4 vCPUs, summing to 3.1 min.", "Its runs, timed or not, include those on the perfect crystal, and any on an element, but not those behind its hull of competing phases."]}}